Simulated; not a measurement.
{"formula": "KMn3AlO8", "space_group": "Cm", "property": "effective masses", "method": {"name": "r²SCAN+U without spin–orbit coupling or phonons, as the bare bands' conductivity masses, averaged over each edge's carriers at 300 K", "program": "The DFT code and BoltzTraP2 26.3.1"}, "notes": ["A carrier's mass is the harmonic mean over directions.", "The distance to the next band is the least at one k-point, among the states within 0.1 eV of the edge.", "The moments are held in their order, which a real crystal may have lost at 300 K. Another order, even of nearly the same energy, can halve or double a heavy mass.", "Values are capped at 50 mₑ. A heavier mass is only rough, and the interpolation's noise can make it far too light.", "These masses can depend strongly on the U, and with the same U two codes differed by a quarter in one of our tests. Real carriers in such a crystal may hop as small polarons, which are left out.", "The remaining notes are on the crystal's structure and ground state.", "In our tests on oxides, the gap in r²SCAN with a U missed measured ones by 0.5 eV on average, and was about as often too wide as too narrow.", "r²SCAN+U can choose the wrong magnetic order, or give one to a crystal that really has none."], "caution": "Some of these results are doubtful; see the notes after them.", "values": {"electron_mass_mₑ": 9.0, "electron_masses_by_direction_mₑ": {"along b": 3.9, "along a": 14, "normal to the ab plane": "over 50"}, "electron_density_of_states_mass_mₑ": 13, "effective_density_of_conduction_states_at_300_K_per_cm3": 1.2e+21, "distance_to_the_next_conduction_band_of_its_spin_eV": 0.05, "hole_mass_mₑ": 16, "hole_masses_by_direction_mₑ": {"along b": 10, "normal to the ab plane": 15, "along a": "over 50"}, "hole_density_of_states_mass_mₑ": 11, "effective_density_of_valence_states_at_300_K_per_cm3": 9.1e+20, "distance_to_the_next_valence_band_of_its_spin_eV": 0.13}, "structure": {"cell": {"a": 13.647, "b": 2.872, "c": 9.711, "beta": 134.91}, "sites": [["K", "2a", 0, 0, 0], ["Mn", "2a", 0.1598, 0, 0.8254], ["Mn", "2a", 0.3375, 0, 0.48], ["Mn", "2a", 0.6707, 0, 0.5167], ["Al", "2a", 0.853, 0, 0.1866], ["O", "2a", 0.0467, 0, 0.3795], ["O", "2a", 0.3037, 0, 0.6457], ["O", "2a", 0.3353, 0, 0.2903], ["O", "2a", 0.3492, 0, 0.0504], ["O", "2a", 0.6547, 0, 0.9485], ["O", "2a", 0.6724, 0, 0.7108], ["O", "2a", 0.7034, 0, 0.354], ["O", "2a", 0.9608, 0, 0.6176]], "relaxed_in": "r²SCAN+U (U = 1.7 eV on Mn)", "starting_structure": "a guess, made by putting other elements into another crystal's structure, and relaxing or resizing it with learned potentials"}, "ground_state": {"method": "r²SCAN+U", "program": "dft", "energy_above_hull_meV_per_atom": 0, "magnetic_order": "antiferromagnetic"}, "notes_on_the_results": {"notes": ["Electrons: 3.92 mₑ along b, 13.6 along a and 270 normal to the ab plane, with a harmonic mean of 9.02. Their density-of-states mass, with all bands and valleys, is 13.2 mₑ. At the edge's own wavevector, the next band of its spin lies 0.20 eV higher. Among the states within 0.1 eV of the edge, that vertical distance falls to about 0.05 eV.", "Holes: 10.1 mₑ along b, 15.0 normal to the ab plane and 62 along a, with a harmonic mean of 16.5. Their density-of-states mass, with all bands and valleys, is 10.9 mₑ. At the edge's own wavevector, the next band of its spin lies 0.20 eV lower. Among the states within 0.1 eV of the edge, that vertical distance falls to about 0.13 eV.", "The magnetic cell is twice as large as the crystal's primitive cell. That folds the bands, so the next band can be the same one, brought from another wavevector."], "on_the_method": {"known_error": "We have no test on magnets or on bands as narrow as its electrons' and holes', whose masses depend strongly on the functional and the U, and whose real carriers often hop as small polarons."}}, "run_times": {"this_property": ["r²SCAN+U single point with band energies, 6 runs (26 atoms, 160 k-points, spin-polarised): from 20 s (bands at 1 k-point) to 4.1 min (bands at 320 k-points) on 16 vCPUs, summing to 10 min.", "BoltzTraP2, band interpolation and Boltzmann transport (26 atoms, 16 bands, 310 irreducible k-points): 7 s on 4 vCPUs (Intel Xeon).", "Together these used 2.7 vCPU-hours."]}}